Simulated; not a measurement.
{"formula": "C12H11CdN5O6", "space_group": "P-1", "property": "orbital make-up of the electronic states", "method": {"name": "r²SCAN+rVV10, with Löwdin's projections of the states", "program": "our DFT code", "known_error": "In our tests on 61 crystals, our DFT code and VASP agreed within 0.05 eV on a centre and 1 point on a share nine times in ten, but another choice of orbitals often changes a share by 10 to 60% of itself, and typically moves a centre by 0.1 eV, or by 0.3 for an early metal's d and 0.7 for a metal's p."}, "notes": ["Our DFT code projects the states on free atoms' orbitals, made orthogonal by Löwdin's method, and our own script averages over energy, so counts and shares are approximate.", "A shell's centre is the mean energy of the middle 80% of its filled states, over all its element's atoms, and its marks are the means around their 10% and 90% points. Its count includes its share of the bonds, so a formally empty shell has one too.", "What a shell has below the lowest energy that is counted, as in the 2s bands of N, O and F, is left out, so its count can be short.", "In our tests against measurement (in arXiv:1505.05245 and arXiv:2007.11150), r²SCAN put the d states of Zn and Cd 1.6 to 3.2 eV too high.", "Energies are from the valence-band top, and states are counted down to −12 eV, or −17 for Cd 4d. A shell may have gaps between its marks, so its centre is a mean and needn't be a level. Weight in a distant band can pull a mark far out, and the centre too.", "The shares of the highest filled and the lowest empty state are means over any states that are degenerate with them. Those within 0.3 eV can differ, since a flatter band nearby can outweigh that state.", "The rest of the states lies in shells that aren't named, such as most elements' outer s, or in no orbital, as between the atoms. Most metals' empty p shells aren't projected on, so their neighbours' counts and shares take in part of that weight.", "The remaining notes are on the crystal's structure and ground state.", "In a crystal of molecules, the gap in r²SCAN+rVV10 was typically 35 to 45% narrower than by G₀W₀ in our tests."], "structure": {"cell": {"a": 7.63, "b": 8.079, "c": 12.829, "alpha": 79.28, "beta": 77.9, "gamma": 68.95}, "sites": [["Cd", "2i", 0.1585, 0.1846, 0.2418], ["C", "2i", 0.0761, 0.4114, 0.7943], ["C", "2i", 0.1734, 0.6502, 0.4309], ["C", "2i", 0.1766, 0.7936, 0.3531], ["C", "2i", 0.1864, 0.2356, 0.7825], ["C", "2i", 0.1861, 0.5091, 0.6204], ["C", "2i", 0.1906, 0.659, 0.5356], ["C", "2i", 0.2164, 0.8113, 0.5568], ["C", "2i", 0.2217, 0.9469, 0.4739], ["C", "2i", 0.2982, 0.1965, 0.6839], ["C", "2i", 0.2975, 0.3349, 0.6016], ["C", "2i", 0.4351, 0.3149, 0.9473], ["C", "2i", 0.4612, 0.8492, 0.0975], ["O", "2i", 0.0222, 0.2803, 0.07], ["O", "2i", 0.0756, 0.9029, 0.8056], ["O", "2i", 0.1811, 0.8322, 0.9583], ["O", "2i", 0.3462, 0.3778, 0.1835], ["O", "2i", 0.3726, 0.2377, 0.3441], ["O", "2i", 0.4721, 0.5774, 0.7226], ["N", "2i", 0.0803, 0.818, 0.8999], ["N", "2i", 0.0752, 0.5464, 0.7153], ["N", "2i", 0.1991, 0.9402, 0.3742], ["N", "2i", 0.3802, 0.9809, 0.1343], ["N", "2i", 0.4187, 0.3474, 0.2682], ["H", "2i", 0.0146, 0.5544, 0.1304], ["H", "2i", 0.1584, 0.7931, 0.2716], ["H", "2i", 0.1545, 0.534, 0.4106], ["H", "2i", 0.1822, 0.132, 0.8489], ["H", "2i", 0.2351, 0.8221, 0.6363], ["H", "2i", 0.2422, 0.0669, 0.4872], ["H", "2i", 0.2907, 0.3168, 0.9807], ["H", "2i", 0.3835, 0.3108, 0.5236], ["H", "2i", 0.386, 0.06, 0.672], ["H", "2i", 0.432, 0.4265, 0.884], ["H", "2i", 0.5054, 0.3235, 0.0108]], "relaxed_in": "r²SCAN+rVV10", "starting_structure": "a measured one from the Crystallography Open Database"}, "values": {"filled_shells": {"Cd 4d": {"electrons_per_atom": 10.0, "centre_eV": -6.47, "lower_mark_eV": -7.6, "upper_mark_eV": -5.0}, "C 2p": {"electrons_per_atom": 2.8, "centre_eV": -4.87, "lower_mark_eV": -9.5, "upper_mark_eV": -1.3}, "O 2p": {"electrons_per_atom": 4.5, "centre_eV": -3.13, "lower_mark_eV": -8.3, "upper_mark_eV": -0.4}, "N 2p": {"electrons_per_atom": 2.9, "centre_eV": -5.04, "lower_mark_eV": -8.7, "upper_mark_eV": -1.5}, "H 1s": {"electrons_per_atom": 0.7, "centre_eV": -5.6, "lower_mark_eV": -9.6, "upper_mark_eV": -2.9}}, "shares_within_0.3_eV_of_the_valence_band_top_percent": {"O 2p": 95, "Cd 4d": 2, "C 2p": 1, "N 2p": 1, "the rest": 1}, "shares_within_0.3_eV_of_the_conduction_band_bottom_percent": {"C 2p": 68, "N 2p": 27, "O 2p": 1, "the rest": 4}, "shares_of_the_highest_filled_state_percent": {"O 2p": 94, "C 2p": 3, "Cd 4d": 2, "N 2p": 1, "the rest": 1}, "shares_of_the_lowest_empty_state_percent": {"C 2p": 68, "N 2p": 26, "O 2p": 1, "H 1s": 1, "the rest": 4}}, "ground_state": {"method": "r²SCAN+rVV10", "program": "our DFT code", "energy_above_hull_meV_per_atom": 439, "magnetic_order": "none"}, "run_times": {"this_property": ["Our DFT code, r²SCAN+rVV10 single point with density of states (70 atoms, 48 k-points, 320-point k-mesh for the density of states): 2.9 min on 16 vCPUs (AMD EPYC)."]}}